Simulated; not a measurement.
{"material": "amorphous SiO₂/largely crystalline HfO₂ with an oxide layer of 75% Ca and 25% W", "family": "dipole layers between amorphous silica and largely crystalline hafnia", "design": {"dopant": "W", "codopant": "Ca", "share": 75}, "added_cations_1e14_per_cm2": {"Ca": 5.44, "W": 1.81}, "method": "Learned potentials made this structure. NEP89 quenched the two films, and PET-MAD relaxed them, and then, with every mass set to 25 u, melted the middle of the stack at 5000 K, held it at 3200 K for 4.5 ps, cooled it to 1400 K in 9 ps and then to 100 K, and relaxed it. r²SCAN at 500 eV (PAW, Γ point, dipole correction) then relaxed it for up to 12 steps, towards 0.12 eV/Å. Atoms tagged 0 stayed where the potentials put them, and those tagged 2 moved as one body. The undoped stacks' and crystalline oxides' values were calculated beforehand in the DFT code, with the same PAW files. A threshold shift is the vacuum step of a blank, which is the same stack with a layer of HfO₂, less this stack's.", "check_against_measurements": "This method missed its check: for six elements, differences between mean shifts were 0.32 V off, where 0.25 was allowed and predicting no change gives 0.44. That supports a large change's direction, and not its size. The other quantities are unchecked. No measured shift was compared for Ca. No measured shift was compared for W.", "limits": "There is no silicon channel, gate metal or fixed charge, and the layer was put at the interface by hand. The potentials have no explicit long-range electrostatics. PET-MAD's energies favour large dipoles more than r²SCAN's do, so it probably exaggerates differences between layers. The slab's free faces can set its gap. The melt's height is fixed by an assumed volume for each oxide, which the added thickness mostly repeats.", "note": "This is one small glass. Its step scatters from glass to glass by 0.6 to 1.2 V, depending on the layer, so only the mean of many is a prediction. A state's shares are as the DFT code divides it among the atoms, and another division would give other shares.", "zero_of_the_shifts": "The blank only adds HfO₂ to HfO₂, which should shift nothing, yet its vacuum step lies 0.26 ± 0.05 V from that of the stack with no layer, for an unknown cause. So the zero of these shifts is unsure by about that much, and those from the blank were mostly more negative than the measured ones.", "threshold_shift_of_all_cells_V": {"mean": -0.67, "standard_error": 0.084, "cells": 128, "mean_from_the_stack_with_no_layer": -0.406}, "r2SCAN": {"vacuum_step_hafnia_less_silica_eV": 0.761, "slab_gap_eV": 2.879, "highest_filled_state_shares": {"O": 0.96, "Si": 0.0, "Hf": 0.04, "Ca": 0.0, "W": 0.0}, "lowest_empty_state_shares": {"O": 0.38, "Si": 0.01, "Hf": 0.06, "Ca": 0.02, "W": 0.54}, "threshold_shift_V": -1.528, "largest_force_left_eV_per_angstrom": 0.111, "dopants": {"Ca": {"effective_coordination_number": 4.57, "oxygen_bond_angstrom": 2.291, "share_of_its_oxygens_on_Si": 0.5, "share_of_its_oxygens_on_Hf": 0.46}, "W": {"effective_coordination_number": 4.4, "oxygen_bond_angstrom": 1.817, "share_of_its_oxygens_on_Si": 0.11, "share_of_its_oxygens_on_Hf": 0.67}}, "Si_O_Si_bridges": 44, "oxygens_on_one_Si": 8, "O_O_bonds": 0}, "structure_from_the_learned_potentials": {"cell_angstrom": [10.5, 10.5, 29.0], "elements": "O Si Si O O Si Si O O Si O O O O O O Si Si O O O O O Si O O O O O Si O O Si Si Si O O O O O Si O Si O O Si O Si O O O O O O Si Si Si O Si O Si O O O O O Si Si Si O O O O O Hf O O O O O Hf O Hf O Hf O O O O Hf O O O O O Hf O Hf Hf O Hf O O Hf Hf O O O O Hf O O Hf O O Hf Hf O Hf Hf O Hf Hf O O O Hf O O O O Hf O Hf O O Hf Hf O O O O O O O O Ca O O O O Ca Ca Ca W Ca O O Ca O W O O O", "tags": "10001001011011011111001100001111101001110010110010011001110010110010011122221221212122121122222112222121121211221221121211111121211221122211111111111111111111111111", "positions_angstrom": [[8.503, 3.692, 13.429], [0.858, 0.258, 6.448], [0.683, 7.931, 6.1], [0.767, 7.976, 7.73], [10.456, 0.553, 15.355], [5.648, 7.048, 6.355], [1.409, 3.101, 6.513], [4.429, 5.766, 12.473], [6.904, 7.275, 5.302], [2.478, 1.362, 12.081], [0.187, 8.966, 11.954], [8.52, 2.298, 7.975], [3.899, 2.023, 12.565], [2.644, 7.691, 12.169], [2.857, 6.079, 7.82], [2.564, 10.255, 12.139], [0.774, 5.097, 11.294], [0.964, 1.575, 14.594], [8.389, 7.76, 11.1], [1.969, 8.917, 9.975], [10.346, 3.455, 6.255], [1.143, 9.414, 5.566], [6.272, 3.029, 12.035], [9.361, 9.057, 10.976], [4.306, 6.373, 5.699], [8.108, 4.556, 6.754], [7.948, 8.412, 7.387], [8.141, 2.042, 5.502], [5.955, 0.435, 11.977], [7.756, 2.635, 9.366], [9.765, 5.653, 11.362], [1.461, 6.123, 10.163], [4.139, 7.144, 11.701], [8.178, 8.204, 5.766], [6.805, 0.081, 10.608], [1.36, 10.481, 7.971], [1.685, 6.778, 5.572], [2.386, 1.781, 10.49], [6.442, 9.479, 9.436], [1.351, 4.951, 12.728], [8.206, 0.493, 6.056], [6.148, 6.028, 7.503], [5.496, 1.799, 12.842], [6.993, 0.261, 7.151], [0.682, 3.715, 10.405], [1.824, 8.94, 11.596], [1.627, 2.932, 8.1], [8.802, 3.104, 6.579], [9.931, 9.35, 9.498], [5.395, 8.51, 7.084], [6.852, 3.969, 9.005], [8.258, 10.218, 11.306], [4.067, 6.602, 10.089], [9.749, 0.4, 6.57], [2.838, 5.842, 6.226], [1.935, 3.082, 9.66], [8.431, 6.191, 10.71], [7.306, 5.251, 11.444], [6.639, 9.308, 7.819], [1.596, 1.596, 5.88], [7.8, 3.73, 12.05], [2.412, 4.269, 5.94], [5.264, 8.228, 11.79], [6.766, 1.436, 9.728], [9.667, 7.594, 5.577], [8.064, 9.692, 5.061], [2.831, 5.836, 9.393], [0.899, 9.18, 8.821], [7.376, 5.182, 8.071], [8.312, 6.035, 9.088], [8.53, 3.024, 10.73], [3.169, 4.211, 9.67], [4.593, 6.502, 22.128], [4.263, 8.251, 23.938], [3.114, 10.002, 23.513], [7.072, 4.752, 23.892], [3.055, 8.735, 18.879], [9.516, 8.255, 23.936], [7.114, 10.005, 21.933], [3.634, 3.375, 18.676], [0.45, 1.252, 22.406], [8.93, 5.686, 19.095], [5.707, 4.751, 22.414], [8.309, 8.264, 19.831], [3.117, 3.001, 23.51], [1.819, 4.757, 23.889], [1.143, 1.711, 12.943], [7.12, 6.496, 21.931], [8.72, 0.125, 18.694], [7.188, 10.015, 19.831], [4.59, 3.002, 22.119], [4.589, 10.004, 22.128], [9.841, 6.505, 22.123], [1.818, 1.252, 23.879], [9.515, 4.757, 23.939], [1.776, 9.991, 19.779], [0.485, 8.52, 20.213], [8.37, 6.502, 23.516], [5.705, 1.254, 22.417], [9.513, 1.248, 23.934], [8.368, 3.003, 23.521], [5.812, 9.985, 18.348], [1.865, 3.006, 21.926], [2.0, 2.705, 19.826], [6.832, 3.035, 15.914], [7.12, 3.002, 21.934], [0.704, 1.243, 20.331], [9.841, 3.006, 22.13], [4.006, 0.668, 16.951], [9.788, 8.695, 18.505], [9.835, 10.002, 22.118], [7.074, 8.252, 23.884], [9.81, 1.326, 17.401], [1.865, 9.999, 21.925], [1.869, 6.501, 21.926], [5.103, 4.729, 18.171], [7.254, 6.499, 19.881], [4.259, 1.256, 23.938], [7.773, 6.745, 15.979], [3.117, 6.501, 23.514], [0.934, 2.671, 18.079], [4.901, 1.412, 18.65], [4.88, 8.134, 18.434], [6.096, 2.813, 17.836], [0.736, 4.454, 20.04], [0.181, 4.94, 17.06], [0.456, 4.756, 22.411], [5.911, 4.976, 20.092], [1.822, 8.254, 23.883], [6.276, 7.237, 14.872], [8.977, 2.964, 18.502], [8.368, 10.001, 23.515], [7.071, 1.256, 23.893], [2.385, 7.339, 16.925], [3.22, 1.051, 19.743], [4.261, 4.748, 23.933], [0.454, 8.256, 22.408], [5.703, 8.253, 22.414], [9.205, 6.91, 14.668], [6.02, 1.154, 20.286], [6.361, 6.61, 18.005], [8.561, 8.391, 16.901], [8.238, 1.742, 16.299], [4.938, 4.331, 16.169], [0.628, 10.235, 18.043], [7.783, 4.734, 16.13], [10.301, 8.72, 15.323], [2.412, 5.921, 15.647], [5.855, 8.171, 20.253], [2.068, 8.892, 15.441], [2.48, 0.992, 14.944], [6.446, 8.857, 13.401], [4.458, 5.924, 14.664], [10.265, 4.884, 14.376], [10.07, 4.359, 18.588], [2.383, 3.811, 16.504], [3.752, 6.285, 18.12], [4.219, 8.472, 16.512], [5.127, 4.519, 10.826], [5.942, 1.976, 14.355], [3.514, 10.072, 15.588], [4.688, 9.974, 14.314], [0.526, 7.57, 17.394], [0.775, 3.013, 15.231]]}, "structure_after_r2SCAN": {"cell_angstrom": [10.5, 10.5, 29.0], "elements": "O Si Si O O Si Si O O Si O O O O O O Si Si O O O O O Si O O O O O Si O O Si Si Si O O O O O Si O Si O O Si O Si O O O O O O Si Si Si O Si O Si O O O O O Si Si Si O O O O O Hf O O O O O Hf O Hf O Hf O O O O Hf O O O O O Hf O Hf Hf O Hf O O Hf Hf O O O O Hf O O Hf O O Hf Hf O Hf Hf O Hf Hf O O O Hf O O O O Hf O Hf O O Hf Hf O O O O O O O O Ca O O O O Ca Ca Ca W Ca O O Ca O W O O O", "tags": "10001001011011011111001100001111101001110010110010011001110010110010011122221221212122121122222112222121121211221221121211111121211221122211111111111111111111111111", "positions_angstrom": [[8.577, 3.635, 13.443], [0.858, 0.258, 6.448], [0.683, 7.931, 6.1], [0.767, 7.976, 7.73], [10.772, 0.43, 15.294], [5.648, 7.048, 6.355], [1.409, 3.101, 6.513], [4.531, 5.753, 12.513], [6.904, 7.275, 5.302], [2.657, 1.304, 12.006], [0.315, 8.968, 11.93], [8.52, 2.298, 7.975], [4.055, 2.01, 12.504], [2.77, 7.667, 12.118], [2.857, 6.079, 7.82], [2.774, 10.2, 12.006], [0.841, 5.051, 11.297], [1.288, 1.426, 14.534], [8.503, 7.722, 11.156], [2.006, 8.862, 9.919], [10.346, 3.455, 6.255], [1.143, 9.414, 5.566], [6.395, 2.968, 12.022], [9.454, 9.035, 11.005], [4.306, 6.373, 5.699], [8.108, 4.556, 6.754], [7.948, 8.412, 7.387], [8.141, 2.042, 5.502], [6.029, 0.38, 11.946], [7.78, 2.648, 9.374], [9.821, 5.565, 11.265], [1.541, 6.064, 10.163], [4.273, 7.111, 11.697], [8.178, 8.204, 5.766], [6.878, 0.05, 10.6], [1.36, 10.481, 7.971], [1.685, 6.778, 5.572], [2.544, 1.741, 10.419], [6.491, 9.461, 9.431], [1.397, 4.942, 12.735], [8.206, 0.493, 6.056], [6.148, 6.028, 7.503], [5.641, 1.73, 12.843], [6.993, 0.261, 7.151], [0.793, 3.642, 10.448], [1.951, 8.91, 11.542], [1.627, 2.932, 8.1], [8.802, 3.104, 6.579], [9.947, 9.353, 9.506], [5.395, 8.51, 7.084], [6.852, 3.969, 9.005], [8.324, 10.174, 11.323], [4.162, 6.532, 10.092], [9.749, 0.4, 6.57], [2.838, 5.842, 6.226], [2.026, 3.05, 9.646], [8.477, 6.158, 10.716], [7.367, 5.221, 11.472], [6.639, 9.308, 7.819], [1.596, 1.596, 5.88], [7.894, 3.704, 12.05], [2.412, 4.269, 5.94], [5.444, 8.146, 11.742], [6.843, 1.41, 9.73], [9.667, 7.594, 5.577], [8.064, 9.692, 5.061], [2.911, 5.8, 9.392], [0.899, 9.18, 8.821], [7.376, 5.182, 8.071], [8.292, 6.052, 9.092], [8.608, 3.035, 10.699], [3.255, 4.174, 9.618], [4.993, 6.367, 22.02], [4.663, 8.116, 23.831], [3.515, 9.866, 23.405], [7.472, 4.617, 23.784], [3.422, 8.614, 18.704], [9.916, 8.119, 23.828], [7.515, 9.87, 21.825], [4.023, 3.258, 18.56], [0.851, 1.117, 22.298], [9.326, 5.587, 19.012], [6.108, 4.616, 22.306], [8.688, 8.155, 19.77], [3.518, 2.866, 23.402], [2.22, 4.622, 23.781], [1.325, 1.604, 12.87], [7.521, 6.361, 21.823], [9.072, 0.019, 18.615], [7.543, 9.89, 19.734], [4.991, 2.867, 22.012], [4.989, 9.869, 22.02], [10.242, 6.37, 22.015], [2.218, 1.117, 23.771], [9.915, 4.622, 23.831], [2.171, 9.87, 19.678], [0.896, 8.389, 20.111], [8.771, 6.367, 23.408], [6.106, 1.119, 22.309], [9.913, 1.112, 23.826], [8.769, 2.868, 23.413], [6.184, 9.868, 18.226], [2.265, 2.871, 21.818], [2.396, 2.576, 19.726], [7.228, 2.998, 15.786], [7.521, 2.867, 21.826], [1.109, 1.109, 20.217], [10.241, 2.871, 22.022], [4.387, 0.556, 16.798], [10.165, 8.574, 18.45], [10.235, 9.867, 22.01], [7.474, 8.116, 23.776], [10.157, 1.222, 17.358], [2.265, 9.864, 21.818], [2.27, 6.366, 21.818], [5.494, 4.614, 18.09], [7.642, 6.39, 19.788], [4.66, 1.121, 23.83], [8.137, 6.671, 15.914], [3.517, 6.366, 23.406], [1.313, 2.545, 17.99], [5.302, 1.295, 18.521], [5.27, 8.014, 18.308], [6.472, 2.704, 17.686], [1.138, 4.331, 19.938], [0.552, 4.784, 16.964], [0.856, 4.621, 22.304], [6.326, 4.85, 19.971], [2.222, 8.119, 23.775], [6.697, 7.18, 14.746], [9.36, 2.847, 18.469], [8.769, 9.866, 23.407], [7.472, 1.121, 23.786], [2.713, 7.235, 16.915], [3.612, 0.92, 19.588], [4.662, 4.612, 23.825], [0.855, 8.12, 22.3], [6.104, 8.118, 22.306], [9.566, 6.815, 14.602], [6.397, 1.035, 20.162], [6.765, 6.514, 17.888], [8.922, 8.303, 16.831], [8.632, 1.709, 16.192], [5.408, 4.321, 16.06], [0.988, 10.103, 17.955], [8.267, 4.655, 16.067], [10.652, 8.598, 15.28], [2.783, 5.815, 15.643], [6.221, 8.047, 20.129], [2.4, 8.765, 15.456], [2.794, 0.778, 14.761], [6.782, 8.761, 13.278], [4.814, 6.003, 14.717], [10.454, 4.702, 14.481], [10.451, 4.248, 18.513], [2.766, 3.712, 16.425], [4.154, 6.17, 18.048], [4.611, 8.311, 16.361], [5.128, 4.421, 10.934], [6.146, 1.877, 14.33], [3.872, 9.921, 15.498], [5.0, 9.798, 14.18], [0.843, 7.39, 17.353], [1.194, 2.877, 15.149]]}, "run_times": ["melt and quench of 2 cells with the learned potential PET-MAD, 64 runs (164 atoms): 2,000 to 4,723 s each on 4 vCPUs (AMD EPYC, Intel Xeon).", "r²SCAN relaxation, 128 runs (164 atoms): 108 to 701 s each on 16 vCPUs (AMD EPYC, Intel Xeon).", "HSE06 single point, 4 runs (164 atoms): 412 to 460 s each on 16 vCPUs (AMD EPYC)."]}